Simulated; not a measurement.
{"formula": "KVO(PO4)", "space_group": "Pna2_1", "property": "electric field gradients and quadrupole couplings", "method": {"name": "r²SCAN+U (U = 1 eV on V)", "program": "dft", "known_error": "In our tests on 74 crystals, none a known magnet or with a U, 83 quadrupole couplings lay typically 10% from the measured ones, but small ones can be far off, and in four salts with nearly degenerate d orbitals Fe's Mössbauer splittings were mostly 1.6 to 3 times too large."}, "notes": ["The gradients are for atoms at rest. Vzz is the tensor's principal value of largest size. A coupling is the size of eQVzz/h, for the isotope's tabulated quadrupole moment Q (Stone, IAEA, INDC(NDS)-0833, 2021). A site's number counts its element's sites in the structure's order.", "The gradients are those of the magnetic state, whose order, uneven filling of the orbitals or slight distortion can give a site a gradient or an asymmetry that the structure's symmetry forbids. Where it makes a site's atoms differ, the largest is given. An NQR line leaves out the hyperfine field of that order, which would split it.", "The remaining notes are on the crystal's structure and ground state.", "r²SCAN+U can choose the wrong magnetic order, or give one to a crystal that really has none.", "A U can give moments to a compound with one d electron that really has none, as it does the metal SrVO₃, and VO₂, whose ions really pair."], "caution": "Some of these results are doubtful; see the notes after them.", "structure": {"cell": {"a": 12.765, "b": 6.371, "c": 10.496}, "sites": [["K", "4a", 0.1044, 0.2035, 0], ["K", "4a", 0.1243, 0.7787, 0.2551], ["V", "4a", 0.1258, 0.4945, 0.5655], ["V", "4a", 0.2473, 0.7712, 0.8128], ["P", "4a", 0.0027, 0.3333, 0.3039], ["P", "4a", 0.1807, 0.9976, 0.5499], ["O", "4a", 0.0094, 0.5262, 0.6843], ["O", "4a", 0.0179, 0.4788, 0.4188], ["O", "4a", 0.0929, 0.8103, 0.8203], ["O", "4a", 0.1008, 0.1957, 0.2831], ["O", "4a", 0.1112, 0.188, 0.5793], ["O", "4a", 0.1109, 0.8063, 0.5228], ["O", "4a", 0.2193, 0.5403, 0.6735], ["O", "4a", 0.2261, 0.4545, 0.4227], ["O", "4a", 0.2447, 0.4538, 0.1626], ["O", "4a", 0.2463, 0.5339, 0.9341]], "relaxed_in": "r²SCAN+U (U = 1 eV on V)", "starting_structure": "a measured one from the Crystallography Open Database"}, "values": {"sites": {"K1": {"Vzz_1e21_V_per_m2": -1.8, "asymmetry": 0.63, "isotope": "39K", "quadrupole_coupling_size_MHz": 2.63, "highest_NQR_line_MHz": 1.4}, "K2": {"Vzz_1e21_V_per_m2": -2.89, "asymmetry": 0.47, "isotope": "39K", "quadrupole_coupling_size_MHz": 4.21, "highest_NQR_line_MHz": 2.18}, "V1": {"Vzz_1e21_V_per_m2": 2.53, "asymmetry": 0.58, "Vzz_axis": "at 17° to its shortest bond (to O)", "isotope": "51V", "quadrupole_coupling_size_MHz": 3.18, "highest_NQR_line_MHz": 0.658}, "V2": {"Vzz_1e21_V_per_m2": 4.93, "asymmetry": 0.52, "Vzz_axis": "at 17° to its shortest bond (to O)", "isotope": "51V", "quadrupole_coupling_size_MHz": 6.2, "highest_NQR_line_MHz": 1.29}, "P1": {"Vzz_1e21_V_per_m2": 1.2, "asymmetry": 0.65}, "P2": {"Vzz_1e21_V_per_m2": -1.06, "asymmetry": 0.53}, "O1": {"Vzz_1e21_V_per_m2": 9.49, "asymmetry": 0.39, "isotope": "17O", "quadrupole_coupling_size_MHz": 5.87, "highest_NQR_line_MHz": 1.71}, "O2": {"Vzz_1e21_V_per_m2": 9.01, "asymmetry": 0.22, "isotope": "17O", "quadrupole_coupling_size_MHz": 5.58, "highest_NQR_line_MHz": 1.66}, "O3": {"Vzz_1e21_V_per_m2": 9.44, "asymmetry": 0.45, "isotope": "17O", "quadrupole_coupling_size_MHz": 5.84, "highest_NQR_line_MHz": 1.69}, "O4": {"Vzz_1e21_V_per_m2": 9.37, "asymmetry": 0.46, "isotope": "17O", "quadrupole_coupling_size_MHz": 5.8, "highest_NQR_line_MHz": 1.68}, "O5": {"Vzz_1e21_V_per_m2": 9.48, "asymmetry": 0.27, "isotope": "17O", "quadrupole_coupling_size_MHz": 5.87, "highest_NQR_line_MHz": 1.73}, "O6": {"Vzz_1e21_V_per_m2": 9.45, "asymmetry": 0.39, "isotope": "17O", "quadrupole_coupling_size_MHz": 5.85, "highest_NQR_line_MHz": 1.71}, "O7": {"Vzz_1e21_V_per_m2": -1.14, "asymmetry": 0.94, "isotope": "17O", "quadrupole_coupling_size_MHz": 0.706, "highest_NQR_line_MHz": 0.188}, "O8": {"Vzz_1e21_V_per_m2": 1.41, "asymmetry": 0.27, "isotope": "17O", "quadrupole_coupling_size_MHz": 0.876, "highest_NQR_line_MHz": 0.259}, "O9": {"Vzz_1e21_V_per_m2": 9.15, "asymmetry": 0.32, "isotope": "17O", "quadrupole_coupling_size_MHz": 5.66, "highest_NQR_line_MHz": 1.67}, "O10": {"Vzz_1e21_V_per_m2": 9.3, "asymmetry": 0.44, "isotope": "17O", "quadrupole_coupling_size_MHz": 5.75, "highest_NQR_line_MHz": 1.67}}}, "ground_state": {"method": "r²SCAN+U", "program": "dft", "energy_above_hull_meV_per_atom": 0, "magnetic_order": "ferromagnetic", "kind_of_order_is_decided_in_this_method": false}, "notes_on_the_results": {"notes": ["By Löwdin's projections, V1's d orbitals hold 3.13 electrons, and dxy + dx²−y² − (dxz + dyz)/2 − dz² is +0.39, with z along the axis of Vzz; V2's d orbitals hold 3.13 electrons, and dxy + dx²−y² − (dxz + dyz)/2 − dz² is +0.45, with z along the axis of Vzz. These counts move charge from anions to cations, so they compare only between sites with like neighbours, and to about 0.03 electron. A positive imbalance makes Vzz more positive, but uneven p orbitals, which aren't counted, often outweigh it.", "Where the asymmetry is near 1, Vzz's sign and axis say little.", "The remaining notes are on the crystal's structure and ground state.", "The magnetic order is undecided, since the lowest states are too close to rank with confidence.", "The gap depends on the order: in r²SCAN+U and on the same k-points, another state, with opposed spins and no net moment, has a gap that is 0.09 eV wider.", "The electrons with a U may settle in several states, and this is the lowest that a search found in this cell."]}, "run_times": {"this_property": ["r²SCAN+U single point with electric field gradients (64 atoms, 54 k-points, spin-polarised): 3.3 min on 16 vCPUs (AMD EPYC).", "r²SCAN+U single point (64 atoms, 54 k-points, spin-polarised): 4.0 min on 16 vCPUs (AMD EPYC).", "Together these used 1.9 vCPU-hours."]}}